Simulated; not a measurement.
{"defect": "interstitial Ga", "place": "2.5 Å into the amorphous InGaZnO₄ from interface 2, amorphous InGaZnO₄ over amorphous Al₂O₃", "stack": "amorphous Al₂O₃ on amorphous InGaZnO₄", "series": ["interstitial Ga in a stack of amorphous Al₂O₃ on amorphous InGaZnO₄, by its depth at interface 2, amorphous InGaZnO₄ over amorphous Al₂O₃"], "model": "The clean cell has 270 atoms and is 11.0 × 11.0 Å in the plane. It repeats 14 Å of amorphous InGaZnO₄ and 11 Å of amorphous Al₂O₃, with no vacuum. The periodic stack has 14 Å of amorphous InGaZnO₄ and 11 Å of amorphous Al₂O₃, with two abrupt interfaces and no hydrogen. Both glasses were melted and quenched together, with walls to keep their cations from mixing, on the learned potential NEP89, and then annealed on the learned potential PET-MAD, while a restraint kept the layers from polarising along the normal. This one was chosen from 8 that r²SCAN relaxed, by their energies, gaps, built-in fields and odd coordinations. r²SCAN aged it by keeping whichever of 630 local disturbances lowered it, and relaxed its atoms and its period at a fixed area. The disorder of so small a cell leaves a built-in field of about 0.4 V/nm in the amorphous InGaZnO₄, in r²SCAN. It is one model of many possible local structures.", "method": "Plane-wave PAW DFT in our DFT code, with waves that fade out about a cutoff of 510 eV and end at 561, the one k-point (¼, ¼, ¼) and 0.01 eV of Gaussian smearing. The meta-GGA r²SCAN and the screened hybrid HSE06 each relaxed all the atoms, at a fixed lattice. The learned potential PET-MAD, which knows no charge, relaxed 70 starts near this site and proposed 31 forms. Rough neutral single points, and then the relaxed states' orbitals, suggested which charges could be stable with the Fermi level between about -0.1 and 4.2 eV on HSE06's scale below. No charge past ±4 was tried, nor past ±2 in a cell that differs from the clean one only by an O atom or an added H. r²SCAN relaxed the likeliest forms, and some that were built by rule, with the charge +3, +2, +1 or 0. In each charge that it held, it also relaxed any new form among the lowest two that another learned potential found from those forms and 32 or more distortions. That search had two rounds, whose starts and forms are counted together, repeats included. The second had more and other distortions, and handed up to twice as many forms to r²SCAN. In the end, in the model of the images, one Gaussian and its dipole were replaced, unless that gave a lower energy, by three Gaussian charges of either sign, at the defect's centre and 4 Å above and below it, which add up to its own and are fitted to the far atoms' potential. The forms were then ranked again. HSE06 relaxed the lowest of them and further starts, with the charge +3, +2 or +1. Each charge's lowest state was then solved again, in every functional, with a free spin and a search for lower electronic states. A charge counts only if it stays at the defect. Its periodic images are removed by this study's own solution of Komsa and Pasquarello's model, with a Gaussian charge and a fitted dipole between layers of calculated permittivity, lined up at the far atoms. As a check, HSE06 relaxed each state again in a cell of twice the area, without that search. A layer's band edges are calculated apart, in the same functional on a k-mesh, and lined up by the potential at its inner atoms. They are the bulk material's, and lack a thin layer's confinement, though a monolayer's are those of the lone sheet. A crystal's have r²SCAN's shift from spin–orbit coupling, which nothing else has, and a glass's lie in the tails of its bands. No energy has vibrations or temperature.", "known_errors": "Against 10 measured levels of dangling bonds at Si and SiC under SiO₂, HSE06 was 0.58 eV off on average (28% of the gap). That failed our check, as it did no better between like cases than predicting no change. On Si its +1/0 levels were on average 0.31 eV too low (28%), and its 0/−1 levels 0.13 eV too high (12%). On SiC those of a C adatom over a second-layer C, which may not be the measured centre, were 2.01 eV too high (62%). Against 46 measured levels of main-group defects in bulk crystals, placed in the middle of such stacks' channels, HSE06 gave a value for 43, and was 0.13 eV off on average (7% of the gap). That missed our marks, but beat predicting no change between like cases. Against 24 measured levels of transition metals placed likewise, HSE06 was 0.18 eV off on average (13% of the gap). That passed our check. Against 9 measured levels in insulators, which are less surely assigned, HSE06 gave a value for 7, and was 0.54 eV off on average (8% of the insulator's calculated gap), mostly too low. That missed our marks, but beat predicting no change between like cases. Against 36 measured valence offsets at insulators, HSE06 was 0.73 eV off on average (36% of their size), mostly too low. That missed our marks, but beat predicting no change between like cases. HSE06's isotropic hyperfine couplings were a median of 22% from 9 measured ones. That missed our marks, but beat predicting no change between like cases. A 4×4 k-mesh moved r²SCAN's formation energies of seven defects by up to 0.03 eV (about 1%) in a stack on Si that is 12 Å wide, and a Si vacancy's by 0.18 eV (about 5%) in one of 11 Å. The search for forms had one round unless the method says two, and it can miss a lower one, above all in a glass. After one round, a harder search put some charge over 0.1 eV lower in r²SCAN in 18 of 70 random defects, by 0.55 eV on average (19% of those formation energies) and up to 1.3. After two, a third round did so in 8 of 50 others, by 0.47 eV on average (23% of those formation energies) and up to 1.0. A state with fewer than two unpaired electrons had our DFT code's light search for lower electronic states, and its standard one lowered none of 180 such states. In 139 defects, VASP's r²SCAN levels on the same structures differed by 0.02 eV on average (0.8% of the first layer's HSE06 gap).", "notes": ["In HSE06 these atoms have left their sites in the clean stack, by up to 1.7 Å: in charge +3, Zn46 and Al177. The energies and levels of such a charge include that rearrangement.", "In HSE06's charge +3 the stack has rebonded well beyond the defect, and an atom over 5 Å away has moved by over 1 Å. Its energy and levels include that rearrangement.", "A cell of twice the area moves HSE06's energy of charge +3 by -0.24 eV, so the values aren't converged to better than that.", "A level within about 1 eV of an edge of amorphous InGaZnO₄ may be that of a carrier which the glass traps by itself, beside the defect.", "In charge +3 it lies 1.0 Å into the amorphous Al₂O₃ from interface 2, amorphous InGaZnO₄ over amorphous Al₂O₃.", "In HSE06 the valence band of amorphous Al₂O₃ reaches into the gap of amorphous InGaZnO₄, to 0.11 eV, so a level or a Fermi level under that lies in that band.", "At a level outside the gap of amorphous InGaZnO₄, one of the two charges would in time give its carrier to those bands. It stays at the defect here, since this thin cell's gap is wider or its own atoms hold it."], "conventions": "Edges, levels and orbitals count from each functional's own valence edge of amorphous InGaZnO₄, where that layer comes nearest to the defect. A formation energy has the Fermi level there, and exchanges atoms with α-Ga. A solid element has its r²SCAN structure, a dense k-mesh, and no spin unless it's Cr, Mn, Fe, Co or Ni. A hybrid's energy for a metal is a doubtful zero, as the program often warned there of an unstable state, and its search lowered Co and Ni by 0.1 to 0.3 eV an atom. Atoms keep their numbers in the clean stack. The near atoms' places count from the defect's centre, with z across the layers. Each is at its periodic image nearest that, so a bond may cross the cell's edge. An IAO charge is an atom's charge in our DFT code's intrinsic atomic orbitals. A distortion includes any shift of whole layers against each other, which so small a cell can exaggerate.", "band_edges_eV": {"HSE06": {"amorphous InGaZnO₄": {"valence": 0.0, "conduction": 2.62}, "amorphous Al₂O₃": {"valence": 0.11, "conduction": 5.54}}, "HISS": {"amorphous InGaZnO₄": {"valence": 0.0, "conduction": 3.55}, "amorphous Al₂O₃": {"valence": 0.04, "conduction": 6.55}}, "TASK": {"amorphous InGaZnO₄": {"valence": 0.0, "conduction": 2.47}, "amorphous Al₂O₃": {"valence": 0.0, "conduction": 6.12}}, "r²SCAN": {"amorphous InGaZnO₄": {"valence": 0.0, "conduction": 1.51}, "amorphous Al₂O₃": {"valence": 0.08, "conduction": 4.45}}}, "lowest held charges as the Fermi level rises through the gap of amorphous InGaZnO₄": {"HSE06": ["+3"], "HISS": ["+3", "+1"], "TASK": ["+3", "+1"], "r²SCAN": ["+3"]}, "charge_transition_levels": [{"charges": "+3/+1", "eV": {"HSE06": 2.85, "HISS": 3.49, "TASK": 1.92, "r²SCAN": 1.89}, "against amorphous InGaZnO₄": {"over the conduction edge": ["HSE06", "r²SCAN"], "in the gap": ["HISS", "TASK"]}, "in_HSE06": {"both_charges_can_be_the_lowest": true, "mass_weighted_distortion_angstrom_root_u": 46.9, "note": "The two charges differ in their bonds, so the distortion and any relaxation energy include that rebonding, which may have a barrier.", "from the edges of amorphous InGaZnO₄, eV": {"over_valence": 2.85, "under_conduction": -0.22}, "from the edges of amorphous Al₂O₃, eV": {"over_valence": 2.74, "under_conduction": 2.7}, "eV in a cell of twice the area": 2.96}}], "charges_tried_and_not_held": {"HSE06": {"+2": "an electron lay in the stack's own empty states, wholly or in part"}, "r²SCAN": {"+2": "an electron lay in the stack's own empty states, wholly or in part", "0": "an electron lay in the stack's own empty states, wholly or in part"}}, "agreement_of_the_functionals": {"formation_energies_of_one_sign": "2 of 2"}, "run_times": ["r²SCAN relaxation in our DFT code (270 atoms): 71 s on 16 vCPUs (AMD EPYC).", "search of the defect's forms with the learned potential PET-MAD, 2 runs (271 atoms): 423 to 513 s each on 16 vCPUs (AMD EPYC).", "r²SCAN single point with a search for lower states in our DFT code (270 atoms): 135 s on 16 vCPUs (AMD EPYC).", "r²SCAN rough single points on the proposed forms in our DFT code, 8 runs (271 atoms): 112 to 179 s each on 16 vCPUs (AMD EPYC 9755, Intel Xeon 6975P-C).", "r²SCAN relaxation in our DFT code, 15 runs (270 to 271 atoms): 14 to 29 s each on one H100.", "relaxations with a learned potential, and not DFT, 4 runs (271 atoms): 9 to 29 s each on one shared H100.", "r²SCAN single point with a search for lower states in our DFT code, 2 runs (271 atoms): 13 to 15 s each on one H100.", "HSE06 relaxation in our DFT code (270 atoms): 19 s on one H200.", "HSE06 single point with a search for lower states in our DFT code (270 atoms): 35 s on one H200.", "HSE06 relaxation in our DFT code, 6 runs (271 to 541 atoms): 16 to 54 s each on one H100.", "HSE06 single point with a search for lower states in our DFT code, 2 runs (271 atoms): 37 to 39 s each on one H100.", "HISS single point with a search for lower states in our DFT code, 3 runs (270 to 271 atoms): 50 to 63 s each on one H100.", "TASK single point with a search for lower states in our DFT code, 2 runs (271 atoms): 12 to 13 s each on one H100.", "TASK single point with a search for lower states in our DFT code (270 atoms): 129 s on 16 vCPUs (AMD EPYC).", "HSE06 relaxation in our DFT code (540 atoms): 555 s on 60 vCPUs (Intel Xeon)."]}